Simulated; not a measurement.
{"formula": "NaCaScF6", "space_group": "P4_2nm", "property": "electric field gradients and quadrupole couplings", "method": {"name": "r²SCAN", "program": "dft", "known_error": "In our tests on 74 crystals, 83 quadrupole couplings of various elements lay typically 10% from the measured ones, and within 25% four times in five, though small ones can be far off."}, "notes": ["The gradients are for atoms at rest. Vzz is the tensor's principal value of largest size. A coupling is the size of eQVzz/h, for the isotope's tabulated quadrupole moment Q (Stone, IAEA, INDC(NDS)-0833, 2021). A site's number counts its element's sites in the structure's order.", "The remaining notes are on the crystal's structure and ground state.", "The gap of a halide in r²SCAN is typically 25 to 35% too narrow, by our tests."], "structure": {"cell": {"a": 5.051, "c": 10.167}, "sites": [["Na", "2a", 0, 0, 0], ["Ca", "2a", 0, 0, 0.3312], ["Sc", "2a", 0, 0, 0.6656], ["F", "4c", 0.1846, 0.1846, 0.5143], ["F", "4c", 0.1884, 0.1884, 0.8145], ["F", "4c", 0.2165, 0.2165, 0.1695]], "relaxed_in": "r²SCAN", "starting_structure": "a calculated one from the Alexandria database"}, "values": {"sites": {"Na": {"Vzz_1e21_V_per_m2": 0.56, "asymmetry": 0.75, "Vzz_axis": "at right angles to c", "isotope": "23Na", "quadrupole_coupling_size_MHz": 1.41, "highest_NQR_line_MHz": 0.768}, "Ca": {"Vzz_1e21_V_per_m2": 2.11, "asymmetry": 0.14, "isotope": "43Ca", "quadrupole_coupling_size_MHz": 2.08, "highest_NQR_line_MHz": 0.445}, "Sc": {"Vzz_1e21_V_per_m2": 2.04, "asymmetry": 0.79, "isotope": "45Sc", "quadrupole_coupling_size_MHz": 10.8, "highest_NQR_line_MHz": 2.16}, "F1": {"Vzz_1e21_V_per_m2": 2.58, "asymmetry": 0.8}, "F2": {"Vzz_1e21_V_per_m2": 2.82, "asymmetry": 0.6}, "F3": {"Vzz_1e21_V_per_m2": 3.28, "asymmetry": 0.63}}}, "ground_state": {"method": "r²SCAN", "program": "dft", "energy_above_hull_meV_per_atom": 25, "magnetic_order": "none"}, "run_times": {"this_property": ["r²SCAN single point with electric field gradients (18 atoms, 144 k-points): 36 s on 4 vCPUs (Intel Xeon)."]}}